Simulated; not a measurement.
{"formula": "CsLiBaI4", "space_group": "P2_1/m", "property": "Bader charges", "method": {"name": "r²SCAN+rVV10, with Bader's analysis of the density", "program": "our DFT code", "known_error": "In our tests on over 100 crystals, our DFT code's and VASP's mean charges of an element differed by 0.01 e in the median, and by about 0.3 e at most, in perchlorates, where our DFT code's match a calculation with all the electrons."}, "notes": ["A Bader charge is not an oxidation state: in a salt it's usually smaller, and in an alloy it also counts how the atoms share the space.", "Our own script averages the atoms' charges, and gives any maximum of the density on a bond between two like atoms of a non-metal or metalloid to those atoms.", "The values leave out spin–orbit coupling.", "The remaining notes are on the crystal's structure and ground state.", "The gap of a halide in r²SCAN+rVV10 is typically 25 to 35% too narrow, by our tests.", "With spin–orbit coupling a gap in r²SCAN+rVV10 is usually too narrow, so it needn't be nearer the real one than the gap without."], "values": {"mean_charges_e": {"Cs": 0.84, "Li": 0.88, "Ba": 1.52, "I": -0.81}, "mean_basin_volumes_Å3": {"Cs": 41.5, "Li": 3.8, "Ba": 29.5, "I": 55.7}}, "structure": {"cell": {"a": 7.654, "b": 7.997, "c": 10.451, "beta": 110.33}, "sites": [["Cs", "2e", 0.2487, 0.25, 0.4373], ["Li", "2e", 0.7122, 0.25, 0.8076], ["Ba", "2e", 0.271, 0.25, 0.9463], ["I", "2e", 0.902, 0.25, 0.6349], ["I", "2e", 0.9157, 0.25, 0.077], ["I", "4f", 0.4727, 0.5084, 0.7686]], "relaxed_in": "r²SCAN+rVV10", "starting_structure": "a calculated one from the Alexandria database"}, "ground_state": {"method": "r²SCAN+rVV10", "program": "our DFT code", "energy_above_hull_meV_per_atom": 22, "magnetic_order": "none"}, "run_times": {"this_property": ["Our DFT code, r²SCAN+rVV10 single point with Bader charges (14 atoms, 72 k-points): 31 s on 16 vCPUs (Intel Xeon)."]}}